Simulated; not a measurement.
{"film": "amorphous In–Sn–Zn oxide (In:Sn:Zn = 1:1:1)", "defect": "one added H", "series": "Added H atoms in amorphous In–Sn–Zn oxide (In:Sn:Zn = 1:1:1), from site to site", "method": "Plane-wave PAW DFT in our DFT code, at the one k-point (¼, ¼, ¼) and at the film's own fixed lattice. r²SCAN found the structures, with the middle of a smooth cutoff at 330 eV in the searches and then at 540 eV. HSE06, DD-PBE0 and HISS are single points at those structures, at 510 eV. DD-PBE0 has 1/ε∞ = 0.256 of exact exchange, by the film's calculated ε∞, and HISS is a double range-separated hybrid. An even number of electrons was relaxed without spin, and then tested for a lower magnetic state in r²SCAN, but in the hybrids only at saddles with a narrow gap. \"HSE06, relaxed\" is no single point, but has each structure converged again in HSE06. At each charge DFT relaxed starting structures about the site, and for a full shell that stayed there a learned potential proposed more. The lowest form at the site was taken, which needn't be the lowest in the cell. Where hops were searched, it then settled, step by step, into any lower minimum that it reaches with its electrons kept, either over less than 0.2 eV or, if that minimum is no hop away, by a way no higher than its lowest hop. Values are for the settled form unless they say otherwise. H was searched throughout one sphere, of radius 3.5 Å about an O, so its forms lie at different places. At +1 it's a hydroxyl. At −1 it was searched as H⁻ on metal, and separately as a hydroxyl beside two electrons that metals trap within 4.2 Å of the H, and a level takes the lower of those in each method unless it says otherwise. That second search mostly began by drawing two metals together as the O between them made way, or by making room for a lone pair on any Sn, Sb or Ge. It had no learned potential, hops or settling, so how fast its form arises is unknown, and charge 0 wasn't started from it. A hop moves an O or H by over 1.5 Å to another site, or changes what an H is bonded to. It keeps any trapped electrons at every minimum and saddle on its way, and in r²SCAN has a barrier back of at least 0.15 eV. Its barrier is r²SCAN's highest saddle over the start, with no zero-point energy or correction for images. Where it has several, those within 0.1 eV of that one were tested too, and some lower ones, as where its prefactor is large. Its rate adds the waiting time over any of them that lengthens the wait by a quarter or more in some method. An untested one may still be the slowest. A rate is along that one way, and counts no time in any minimum but the start. A hop's end may fall further. A single hop may be undone, so these aren't the activation energies of diffusion. Climbing-image nudged elastic bands (NEBs) ran towards the likeliest neighbouring minima. A saddle was sought at each hump, and any that converged was relaxed down both sides, until saddles, or NEBs with no hump, joined the two ends, or a few rounds had run. The lowest hops found are given, with each sort of end in turn. Rates are from harmonic transition-state theory with quantum modes and no thermal expansion, times Skodje and Truhlar's tunnelling factor for a parabolic barrier. A prefactor is one saddle's rate divided by exp(−barrier/kT), so it includes the zero-point energy, which the barrier leaves out. Every method's rate has r²SCAN's prefactor, in which any other mode within 15 cm⁻¹ of zero counts as 15. The modes are the whole cell's, at the lower cutoff. Structures and charges are r²SCAN's. A metal counts as bonded to O and to H within 2.65 and 2.45 Å for In, 2.6 and 2.35 Å for Sn and 2.5 and 2.25 Å for Zn. A bond to O is broken or made if it passes that by 0.15 Å on both sides. Coordinates are in Å from the O, the vacant site, the H or the middle of two H.", "film's_making": "The film is modelled by 6 cubic and periodic cells of 150 atoms, with no surface and no hydrogen of their own. They're fully oxidised (In at +3, Sn at +4, Zn at +2), so no cation dopes them, and they have no carriers. A learned potential cooled each from a melt, at 30 K/ps from 1,900 to 700 K, at no pressure. Its cations began mixed at random, and cells so small can't show whether they would separate. 1 more of this film's cells was dropped for beginning to crystallise. r²SCAN relaxed the cells to zero pressure, though a cube keeps a shear stress, mostly of 1 to 2 GPa, and aged them: it put a vacancy (neutral, and +2) or a proton at each O, or a hydride beside each metal atom, relaxed, undid that and relaxed again, and kept forms that were over 0.04 eV lower with no O–O or metal–metal bond. A wider search can still find lower ones. A sputtered or ALD film isn't made so, and its structure may differ.", "known_errors": "A random sample of defects was repeated, across some tens of amorphous oxides of In or Sn with various other cations. At the same structures, 55 r²SCAN barriers differed in VASP by 0.04 eV (root mean square; 5% of their mean). Against the RPA at the same structures, 227 barriers differed by 14% of their mean in r²SCAN, 8% in HSE06, 7% in DD-PBE0 and 18% in HISS (root mean squares). On average r²SCAN's were 7% lower, and HISS's 7% higher. The following tests are of the same methods in amorphous In–Ga–Zn oxides, and not in this film. At 34 sites r²SCAN's search was repeated with twice the effort and another seed. Of their 50 lowest barriers, 37 stayed within 0.05 eV. The rest moved by a median of 24%, and three several-fold, mostly as the defect began in another form. At the full cutoff and with opposite finite differences, 12 hops' r²SCAN prefactors moved by 0.08 of a decade (root mean square; 20%), but the harmonic approximation itself wasn't tested. Converged again in cells eight times as large, in r²SCAN at the lower cutoff, 61 barriers moved by 0.10 eV (root mean square; 12% of their mean), and most where the defect rearranges the film widely. Nine more had saddles whose filled level lay over r²SCAN's conduction edge or within 0.3 eV of it, and at least four of those ionised. Even with their electrons kept at the defect, the nine fell by 25% on average (17% in HSE06 at those structures), and two by over 75%. ", "lab_check": "Nothing that this method gives for defects in this film has been checked against measurements. Against six measured amorphous oxides with Sn or Mg, HSE06's gaps were on average 31% too narrow, and HISS's and DD-PBE0's 12 and 15% off (root mean squares). What follows is of the same method in oxides of In, Ga and Zn alone. We found no measurement of single hops in a film, or of H⁻'s, so only H⁺'s long-range diffusion was tested. For H⁺ in crystalline In₂O₃, HSE06's diffusivity at 450 °C was 6 times the measured one, within our bar of 30 times, but its activation energy was 44% (0.21 eV) too high, which misses our bar of 25%. In amorphous InGaZnO₄, HSE06's diffusivity (a geometric mean of eight cells) was off from four measured ones by a factor of 12 (from the logarithms' root mean square), within the bar of 30, being about 12 times too low at 100 °C and 19 times too high at 400. Its activation energy was 54% (0.44 eV) over the slope through those four, which misses the bar of 25%, and the other methods' were 46 to 68% over. The search was widened after the first comparison, in which HSE06 had a factor of 14 and 61%. The four are from one study, by way of a later paper's figure, of films rich in H whose ratio we took to be 1:1:1, and don't lie on one line: deuterium's slope up to 200 °C is 0.89 eV, and H's from 300 °C is 1.29. In crystalline ZnO, where we set no bar as measured slopes disagree, HSE06's diffusivity at 300 °C was about 85 times two measured ones, which traps may lower. Models of films' anneals and transistors' drift that were built on like calculations have missed their tests against measurements.", "cell": {"atoms": "In20 Sn20 Zn20 O90", "side_Å": 12.36, "film's_density_g/cm³": 6.49}, "site": "cell 3, site 132, an O that was chosen at random, apart from its cell's others", "charges": [{"charge": "+1", "start": {"hydrogen_is": "a hydroxyl", "hydrogen": [{"nearest_O_Å": 0.974, "next_O_Å": 1.93, "between_those_O_Å": 2.69, "nearest_O's_metals": "In at 2.15 Å (5 O), In at 2.17 Å (6 O)", "Bader_charge_e": 0.6}]}, "search": "19 relaxations at neighbouring places, 41 NEBs and 42 saddles", "hops": [{"hop": "the proton moves to another O", "saddles_on_the_way": 3, "at_the_highest": "H turns on its O", "H_moves_Å": [2.99], "film's_change": {"furthest_move": "Zn by 1.46 Å", "move_over_0.5_Å": "1 Zn, 1 Sn and 4 O", "bonds_broken": "2 Sn–O and 3 Zn–O", "bonds_made": "1 In–O, 2 Sn–O and 3 Zn–O"}, "saddle": {"its_unstable_mode_moves_most": "H", "hydrogen": [{"nearest_O_Å": 0.961, "next_O_Å": 2.35, "between_those_O_Å": 3.29, "nearest_O's_metals": "In at 2.12 Å (5 O), In at 2.12 Å (6 O)", "Bader_charge_e": 0.53}], "atoms_within_3.5_Å_of_the_moving_H_xyz": "H 0.00 0.00 0.00; O -0.51 -0.78 -0.23; Zn -0.29 1.99 0.92; O 1.58 1.72 0.21; In -2.55 -0.23 -0.28; Sn 2.57 0.07 -0.43; In 0.44 -2.51 0.55; O -1.95 1.82 0.02; O 2.09 -1.25 1.18; O -0.21 0.71 2.61; O 1.70 -0.84 -2.00; O 0.49 1.71 -2.53; O -0.44 -2.30 2.40", "imaginary_wavenumber_cm⁻¹": 469}, "end": {"hydrogen_is": "a hydroxyl", "hydrogen": [{"nearest_O_Å": 0.981, "next_O_Å": 1.97, "between_those_O_Å": 2.92, "nearest_O's_metals": "Zn at 1.98 Å (4 O), In at 2.22 Å (5 O), In at 2.32 Å (6 O)", "Bader_charge_e": 0.61}]}, "end_over_the_start_eV": {"r²SCAN": -0.14, "HSE06": -0.01, "DD-PBE0": -0.01, "HISS": 0.12, "HSE06, relaxed": -0.01}, "barrier_eV": {"r²SCAN": 0.67, "HSE06": 0.68, "DD-PBE0": 0.68, "HISS": 0.66, "HSE06, relaxed": 0.68}, "barrier's_range_across_methods": {"eV": 0.02, "percent_of_their_mean": 2}, "zero-point_change_eV": -0.02, "rates": {"100 °C": {"prefactor_THz": 13.0, "log10_of_the_rate_per_second": {"r²SCAN": 4.0, "HSE06": 4.0, "DD-PBE0": 4.0, "HISS": 4.2, "HSE06, relaxed": 4.0}, "range_in_decades": 0.2, "H's_rate_over_D's": 1.5}, "250 °C": {"prefactor_THz": 12.0, "log10_of_the_rate_per_second": {"r²SCAN": 6.6, "HSE06": 6.6, "DD-PBE0": 6.6, "HISS": 6.7, "HSE06, relaxed": 6.6}, "range_in_decades": 0.2, "H's_rate_over_D's": 1.4}, "400 °C": {"prefactor_THz": 12.0, "log10_of_the_rate_per_second": {"r²SCAN": 8.1, "HSE06": 8.0, "DD-PBE0": 8.0, "HISS": 8.1, "HSE06, relaxed": 8.0}, "range_in_decades": 0.1, "H's_rate_over_D's": 1.4}}}, {"hop": "the proton moves to another O", "saddles_on_the_way": 3, "H_moves_Å": [3.08], "film's_change": {"furthest_move": "Sn by 1.02 Å", "move_over_0.5_Å": "1 Sn and 2 O", "bonds_broken": "2 Sn–O and 1 Zn–O", "bonds_made": "2 Sn–O and 2 Zn–O"}, "saddle": {"its_unstable_mode_moves_most": "H", "hydrogen": [{"nearest_O_Å": 1.225, "next_O_Å": 1.28, "between_those_O_Å": 2.43, "nearest_O's_metals": "In at 2.20 Å (6 O), In at 2.22 Å (5 O), Sn at 2.26 Å (6 O)", "Bader_charge_e": 0.58}], "atoms_within_3.5_Å_of_the_moving_H_xyz": "H 0.00 0.00 0.00; O 0.15 0.46 -1.13; O 0.07 -0.96 0.84; In 1.11 -1.53 -0.89; O 0.22 1.72 1.61; O -2.40 0.18 0.69; In -2.02 0.75 -1.39; O 2.59 -0.01 -0.17; In 1.71 0.14 1.98; Zn -1.25 0.61 2.27; Zn 0.05 2.94 -0.05; In -2.03 -2.03 0.95; Sn 2.10 1.32 -1.85; O -0.35 -3.01 -1.24; O -2.66 -1.39 -1.44; O -1.51 2.82 -1.10", "imaginary_wavenumber_cm⁻¹": 1246}, "end": {"hydrogen_is": "a hydroxyl", "hydrogen": [{"nearest_O_Å": 0.977, "next_O_Å": 2.12, "between_those_O_Å": 2.75, "nearest_O's_metals": "In at 2.15 Å (5 O), In at 2.38 Å (5 O), In at 2.41 Å (6 O)", "Bader_charge_e": 0.57}]}, "end_over_the_start_eV": {"r²SCAN": 0.34, "HSE06": 0.41, "DD-PBE0": 0.41, "HISS": 0.49, "HSE06, relaxed": 0.42}, "barrier_eV": {"r²SCAN": 0.92, "HSE06": 1.04, "DD-PBE0": 1.05, "HISS": 1.22, "HSE06, relaxed": 1.04}, "barrier's_range_across_methods": {"eV": 0.29, "percent_of_their_mean": 28}, "zero-point_change_eV": -0.15, "other_saddles_that_slow_it": [{"over_r²SCAN's_highest_eV": {"r²SCAN": -0.25, "HSE06": -0.37, "DD-PBE0": -0.38, "HISS": -0.55}, "imaginary_wavenumber_cm⁻¹": 469, "zero-point_change_eV": -0.02, "prefactor_THz": {"100 °C": 13.0, "250 °C": 12.0, "400 °C": 12.0}}], "rates": {"100 °C": {"prefactor_THz": 8200.0, "log10_of_the_rate_per_second": {"r²SCAN": 3.3, "HSE06": 1.8, "DD-PBE0": 1.7, "HISS": -0.5, "HSE06, relaxed": 1.8}, "range_in_decades": 3.8, "H's_rate_over_D's": 5.7}, "250 °C": {"prefactor_THz": 1500.0, "log10_of_the_rate_per_second": {"r²SCAN": 6.1, "HSE06": 5.1, "DD-PBE0": 5.0, "HISS": 3.5, "HSE06, relaxed": 5.1}, "range_in_decades": 2.6, "H's_rate_over_D's": 2.8}, "400 °C": {"prefactor_THz": 700.0, "log10_of_the_rate_per_second": {"r²SCAN": 7.7, "HSE06": 7.0, "DD-PBE0": 6.9, "HISS": 5.7, "HSE06, relaxed": 7.0}, "range_in_decades": 1.9, "H's_rate_over_D's": 2.1}}, "notes": ["Its rates, and H's over D's (in r²SCAN), count the other saddle given too, while the barrier and the prefactor beside them are those of r²SCAN's highest alone. A height over it is from single points at both saddles, as the search left them, with spin tested only at a narrow gap. Relaxed HSE06 takes HSE06's."]}, {"hop": "the proton moves to another O", "saddles_on_the_way": 1, "H_moves_Å": [1.82], "film's_change": {"furthest_move": "O by 0.30 Å"}, "saddle": {"its_unstable_mode_moves_most": "H", "hydrogen": [{"nearest_O_Å": 1.199, "next_O_Å": 1.35, "between_those_O_Å": 2.55, "nearest_O's_metals": "Sn at 2.21 Å (5 O), In at 2.23 Å (6 O), In at 2.24 Å (6 O)", "Bader_charge_e": 0.61}], "atoms_within_3.5_Å_of_the_moving_H_xyz": "H 0.00 0.00 0.00; O 0.28 0.79 -0.86; O -0.36 -0.82 1.01; O 1.71 -1.56 -0.61; Zn -0.35 1.00 2.27; O 1.59 1.17 1.59; In -1.76 1.14 -1.70; Sn 2.48 -0.56 1.00; In 1.21 -0.46 -2.46; O -2.07 1.22 1.40; In -2.54 -0.84 1.13; O -2.71 -0.80 -1.00; Sn 0.92 2.90 -0.74; O -0.94 -0.62 -3.00; In 0.22 -2.81 1.62; O -0.71 -3.14 -0.99; O -1.06 3.09 -0.83", "imaginary_wavenumber_cm⁻¹": 1161}, "end": {"hydrogen_is": "a hydroxyl", "hydrogen": [{"nearest_O_Å": 0.981, "next_O_Å": 2.16, "between_those_O_Å": 3.11, "nearest_O's_metals": "Sn at 2.18 Å (5 O), In at 2.25 Å (6 O), In at 2.30 Å (6 O)", "Bader_charge_e": 0.61}]}, "end_over_the_start_eV": {"r²SCAN": 0.82, "HSE06": 0.87, "DD-PBE0": 0.87, "HISS": 0.95, "HSE06, relaxed": 0.86}, "barrier_eV": {"r²SCAN": 1.06, "HSE06": 1.21, "DD-PBE0": 1.22, "HISS": 1.42, "HSE06, relaxed": 1.21}, "barrier's_range_across_methods": {"eV": 0.36, "percent_of_their_mean": 29}, "zero-point_change_eV": -0.17, "rates": {"100 °C": {"prefactor_THz": 3000.0, "log10_of_the_rate_per_second": {"r²SCAN": 1.2, "HSE06": -0.9, "DD-PBE0": -1.0, "HISS": -3.7, "HSE06, relaxed": -0.9}, "range_in_decades": 4.8, "H's_rate_over_D's": 4.5}, "250 °C": {"prefactor_THz": 690.0, "log10_of_the_rate_per_second": {"r²SCAN": 4.6, "HSE06": 3.2, "DD-PBE0": 3.1, "HISS": 1.2, "HSE06, relaxed": 3.2}, "range_in_decades": 3.4, "H's_rate_over_D's": 3.1}, "400 °C": {"prefactor_THz": 320.0, "log10_of_the_rate_per_second": {"r²SCAN": 6.6, "HSE06": 5.4, "DD-PBE0": 5.4, "HISS": 3.9, "HSE06, relaxed": 5.4}, "range_in_decades": 2.7, "H's_rate_over_D's": 2.4}}}]}, {"charge": "−1", "start": {"hydrogen_is": "H on metal", "hydrogen": [{"nearest_O_Å": 2.335, "its_metals": "In at 1.69 Å (4 O), In at 2.31 Å (6 O)", "Bader_charge_e": -0.32}]}, "search": "22 relaxations at neighbouring places, 13 NEBs and 19 saddles", "ionising": "It can give electrons to the conduction band, as it becomes a hydroxyl. In r²SCAN the lowest such way found has its top 0.42 eV over the start. That is only an upper bound, and has no rate, since the band lies well over its true edge at this k-point. That way is lower than any hop that was found at this charge, so in r²SCAN it would probably ionise first.", "hops": [{"hop": "H moves among the metals", "saddles_on_the_way": 1, "H_moves_Å": [3.46], "film's_change": {"furthest_move": "O by 0.60 Å", "move_over_0.5_Å": "3 O", "bonds_broken": "1 Zn–O", "bonds_made": "2 In–O"}, "saddle": {"its_unstable_mode_moves_most": "H", "hydrogen": [{"nearest_O_Å": 2.243, "its_metals": "Sn at 1.90 Å (5 O), In at 2.19 Å (5 O)", "Bader_charge_e": -0.37}], "atoms_within_3.5_Å_of_the_moving_H_xyz": "H 0.00 0.00 0.00; Sn 1.17 1.34 -0.66; In -1.51 -0.37 -1.54; O -0.86 1.76 -1.10; O 1.90 -0.70 -1.03; O -1.77 -0.41 1.57; Zn -0.09 -0.43 2.48; O 1.82 -0.34 1.95; O 0.07 -2.59 1.23; Sn 2.06 -1.93 0.75; O 1.50 1.64 -2.63; O -2.36 -2.36 -0.88; In -2.12 -2.48 1.24; O 3.24 1.30 -0.25", "imaginary_wavenumber_cm⁻¹": 540}, "end": {"hydrogen_is": "H on metal", "hydrogen": [{"nearest_O_Å": 2.307, "its_metals": "Sn at 1.72 Å (5 O)", "Bader_charge_e": -0.36}]}, "end_over_the_start_eV": {"r²SCAN": -0.74, "HSE06": -0.64, "DD-PBE0": -0.64, "HISS": -0.6, "HSE06, relaxed": -0.64}, "barrier_eV": {"r²SCAN": 0.78, "HSE06": 0.89, "DD-PBE0": 0.91, "HISS": 1.15, "HSE06, relaxed": 0.89}, "barrier's_range_across_methods": {"eV": 0.37, "percent_of_their_mean": 40}, "zero-point_change_eV": -0.09, "rates": {"100 °C": {"prefactor_THz": 62.0, "log10_of_the_rate_per_second": {"r²SCAN": 3.3, "HSE06": 1.7, "DD-PBE0": 1.6, "HISS": -1.7, "HSE06, relaxed": 1.8}, "range_in_decades": 5.0, "H's_rate_over_D's": 2.1}, "250 °C": {"prefactor_THz": 33.0, "log10_of_the_rate_per_second": {"r²SCAN": 6.0, "HSE06": 4.9, "DD-PBE0": 4.8, "HISS": 2.5, "HSE06, relaxed": 5.0}, "range_in_decades": 3.5, "H's_rate_over_D's": 1.7}, "400 °C": {"prefactor_THz": 25.0, "log10_of_the_rate_per_second": {"r²SCAN": 7.6, "HSE06": 6.7, "DD-PBE0": 6.6, "HISS": 4.8, "HSE06, relaxed": 6.8}, "range_in_decades": 2.7, "H's_rate_over_D's": 1.6}}}, {"hop": "H moves among the metals", "saddles_on_the_way": 1, "H_moves_Å": [3.46], "film's_change": {"furthest_move": "Zn by 0.91 Å", "move_over_0.5_Å": "1 Zn and 3 O", "bonds_broken": "1 Sn–O and 1 Zn–O", "bonds_made": "1 In–O and 2 Zn–O"}, "saddle": {"its_unstable_mode_moves_most": "H", "hydrogen": [{"nearest_O_Å": 2.277, "its_metals": "In at 1.89 Å (5 O), Sn at 2.15 Å (5 O)", "Bader_charge_e": -0.43}], "atoms_within_3.5_Å_of_the_moving_H_xyz": "H 0.00 0.00 0.00; In 1.25 -0.32 -1.38; Sn -1.54 1.29 -0.74; O -0.56 1.99 0.96; O -0.85 -0.03 -2.13; O 1.23 -0.35 1.95; O 0.43 -2.34 -0.70; Sn -0.31 0.76 2.57; O 2.20 1.56 -0.46; O -1.23 -1.30 2.17; In 0.76 -2.37 1.45; In -1.60 -1.96 -1.75; O -0.22 2.69 -1.51; O -3.19 0.15 -0.15; Sn 0.91 3.15 0.05", "imaginary_wavenumber_cm⁻¹": 167}, "end": {"hydrogen_is": "H on metal", "hydrogen": [{"nearest_O_Å": 2.169, "its_metals": "Sn at 1.79 Å (5 O), Zn at 2.23 Å (5 O), Sn at 2.32 Å (6 O)", "Bader_charge_e": -0.45}]}, "end_over_the_start_eV": {"r²SCAN": 0.54, "HSE06": 0.56, "DD-PBE0": 0.57, "HISS": 0.69, "HSE06, relaxed": 0.55}, "barrier_eV": {"r²SCAN": 1.12, "HSE06": 1.2, "DD-PBE0": 1.21, "HISS": 1.41, "HSE06, relaxed": 1.2}, "barrier's_range_across_methods": {"eV": 0.29, "percent_of_their_mean": 24}, "zero-point_change_eV": -0.05, "rates": {"100 °C": {"prefactor_THz": 14.0, "log10_of_the_rate_per_second": {"r²SCAN": -1.9, "HSE06": -3.1, "DD-PBE0": -3.2, "HISS": -5.8, "HSE06, relaxed": -3.0}, "range_in_decades": 3.9, "H's_rate_over_D's": 1.3}, "250 °C": {"prefactor_THz": 9.7, "log10_of_the_rate_per_second": {"r²SCAN": 2.2, "HSE06": 1.4, "DD-PBE0": 1.3, "HISS": -0.5, "HSE06, relaxed": 1.5}, "range_in_decades": 2.8, "H's_rate_over_D's": 1.2}, "400 °C": {"prefactor_THz": 8.2, "log10_of_the_rate_per_second": {"r²SCAN": 4.6, "HSE06": 3.9, "DD-PBE0": 3.8, "HISS": 2.4, "HSE06, relaxed": 4.0}, "range_in_decades": 2.2, "H's_rate_over_D's": 1.2}}}]}], "note_on_the_runs": "A run of rough relaxations has up to four, with the time of all and the steps of the longest.", "run_times": ["rough r²SCAN relaxations of a search, in our DFT code, 11 runs (151 atoms): 193 to 1,921 s each on 4 vCPUs (AMD EPYC, Intel Xeon).", "rough r²SCAN bands, with their saddles and descents, in our DFT code, 54 runs (151 atoms): 233 to 3,567 s each on 4 vCPUs (AMD EPYC, Intel Xeon).", "r²SCAN saddle search and single point, in our DFT code, 6 runs (151 atoms): 235 to 939 s each on 8 vCPUs (AMD EPYC, Intel Xeon).", "single points in HSE06, DD-PBE0, HISS, with the search for lower states, in our DFT code (151 atoms): 43 s on one H100.", "HSE06 saddle search and single point, in our DFT code (151 atoms): 29 s on one H100.", "r²SCAN relaxation and single point, in our DFT code, 5 runs (151 atoms): 163 to 491 s each on 8 vCPUs (AMD EPYC, Intel Xeon).", "single points in HSE06, DD-PBE0, HISS, with the search for lower states, in our DFT code, 9 runs (151 atoms): 521 to 1,706 s each on 16 vCPUs (AMD EPYC, Intel Xeon).", "HSE06 relaxation and single point, in our DFT code, 5 runs (151 atoms): 248 to 1,042 s each on 16 vCPUs (AMD EPYC, Intel Xeon).", "the whole cell's rough r²SCAN force constants, by finite differences, in our DFT code, 7 runs (151 atoms): 139 to 170 s each on one H100.", "HSE06 saddle search and single point, in our DFT code, 4 runs (151 atoms): 595 to 827 s each on 16 vCPUs (AMD EPYC).", "single points in r²SCAN, HSE06, DD-PBE0, HISS, with the search for lower states, in our DFT code, 2 runs (151 atoms): 41 s each on one H100."]}